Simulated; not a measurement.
{"series": "Al(C2H5)3Br*, on the clean faces of conductors", "what_changes": "the face", "about": "These values are gathered from the members' own records, and the series may have further members that aren't given here. A pair of members is compared in the methods that have both. The methods disagree on it if two put it in opposite orders, each by more than any stated margin, and it's otherwise too close to tell if one is within that margin. Signs are counted likewise. A percentage is null where the mean size is within the margin. Agreement between methods doesn't show that they're right.", "quantities": [{"quantity": "the energy of Al(solid) + HBr(g) + 6 CH4(g) → Al(C2H5)3Br* + 5 H2(g), in eV", "methods_and_checks": ["Plane-wave PAW DFT. rev-vdW-DF2 made the structures and vibrations, from starts that learned potentials proposed, and r²SCAN+rVV10, optB88-vdW and RPBE are single points on those structures. optB88-vdW is close kin to rev-vdW-DF2, so their agreement shows little, and RPBE has no dispersion, so it binds large fragments too weakly. A star marks what is adsorbed. Each fragment is alone in its cell on a clean face, where a film that grows is crowded and rough. Energies are electronic, with no zero-point energy unless they say so. Against 9 binding energies of H, O and small molecules on Ru, Rh and Ir, derived from measurements, the mean absolute error was 0.33 eV (29% of the mean size) in rev-vdW-DF2, 0.49 (43%) in r²SCAN+rVV10, 0.33 (29%) in optB88-vdW and 0.29 (25%) in RPBE. In rev-vdW-DF2, all of them were too strong. RPBE's error is mostly that of NH₃ and two alkanes, which it binds too weakly or not at all. In rev-vdW-DF2, 7 differences between them of over 0.2 eV (0.61 on average) were 25% off, and 100% had the right sign. So rev-vdW-DF2 missed our pass mark (0.2 eV and 25%, with differences under 50% off and 85% right in sign). Trends between faces are barely tested. No measured case had a halogen, a precursor or a large ligand, or was on Mo or a compound. In all 26 whole reactions that were checked against tabulated enthalpies (of metal halides, carbonyls and RuO₄), all four methods put the way from the gaseous precursor to the film too far uphill, by a mean 1.6 to 1.9 eV a molecule (47% to 57% of the mean size). Their spread doesn't show this error, and how it's shared among the steps is unknown."], "members": [{"member": "Al₃Sc(111)", "rev-vdW-DF2": 1.58, "r²SCAN+rVV10": 1.97, "optB88-vdW": 1.16, "RPBE": 3.67}, {"member": "Al₃Ta(110)", "rev-vdW-DF2": 1.63, "r²SCAN+rVV10": 2.01, "optB88-vdW": 1.22, "RPBE": 3.46}, {"member": "Al₃Ti(110)", "rev-vdW-DF2": 1.94, "r²SCAN+rVV10": 2.33, "optB88-vdW": 1.52, "RPBE": 3.75}, {"member": "D0₂₃-ZrAl₃(110)", "rev-vdW-DF2": 1.68, "r²SCAN+rVV10": 2.01, "optB88-vdW": 1.28, "RPBE": 3.46}, {"member": "γ-TiAl(110)", "rev-vdW-DF2": 1.93, "r²SCAN+rVV10": 2.3, "optB88-vdW": 1.52, "RPBE": 3.7}], "agreement": {"margin": 0.05, "all methods but RPBE": {"on_each_member's_sign": {"agree": 5, "disagree": 0}, "on_each_pair's_order": {"agree": 6, "disagree": 0, "too_close_to_tell": 4}}, "all methods": {"on_each_member's_sign": {"agree": 5, "disagree": 0}, "on_each_pair's_order": {"agree": 5, "disagree": 2, "too_close_to_tell": 3}}, "r²SCAN+rVV10 against rev-vdW-DF2": {"on_each_member's_sign": {"agree": 5, "disagree": 0}, "on_each_pair's_order": {"agree": 6, "disagree": 0, "too_close_to_tell": 4}, "mean_difference": 0.372, "mean_absolute_difference_as_percent_of_the_mean_size": 21.2, "mean_absolute_difference_in_changes_between_members_as_percent_of_their_mean_size": 13.7}, "optB88-vdW against rev-vdW-DF2": {"on_each_member's_sign": {"agree": 5, "disagree": 0}, "on_each_pair's_order": {"agree": 7, "disagree": 0, "too_close_to_tell": 3}, "mean_difference": -0.412, "mean_absolute_difference_as_percent_of_the_mean_size": 23.5, "mean_absolute_difference_in_changes_between_members_as_percent_of_their_mean_size": 4.9}, "RPBE against rev-vdW-DF2": {"on_each_member's_sign": {"agree": 5, "disagree": 0}, "on_each_pair's_order": {"agree": 5, "disagree": 1, "too_close_to_tell": 4}, "mean_difference": 1.86, "mean_absolute_difference_as_percent_of_the_mean_size": 105.9, "mean_absolute_difference_in_changes_between_members_as_percent_of_their_mean_size": 67.6}}}]}